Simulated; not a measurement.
{"material": "amorphous Y₀.₆B₀.₄O₁.₅ on Si", "family": "amorphous insulators on silicon, germanium and other cubic channels", "design": {"channel": "Si", "host": "Y", "guest": "B", "share": 0.4, "nitrogen": 0}, "what": "one cell of amorphous Y₀.₆B₀.₄O₁.₅", "formula": "Y26B18O66", "method": "Quenched from the melt with the learned potential PET-MAD, which also gave the vibrations, and relaxed with its cell in r²SCAN (our DFT code). The gap with vibrations is from one snapshot, so its difference from the gap at rest is noisy. A gap is at Γ. It passes over one filled level for every 20 anions, and up to as many empty ones that are spread over fewer than ten atoms. The optical permittivity is from r²SCAN in VASP.", "check_against_measurements": {"summary": "This method failed its check, against internal photoemission from one group on 12 channels and photoemission from seven groups on silicon. Between channels, a change in the insulator's conduction edge over the channel's valence edge was 0.68 eV off (root mean square), where 0.5 was allowed and predicting no change gives 0.70. A change of insulator was 0.69 eV off for electrons, against 0.64, and 0.87 for holes, against 0.92. Without silica, both were about twice as far off as predicting no change. Against internal photoemission, the conduction edges of insulators other than silica lay 0.5 eV too low on silicon, on average, and 0.5 eV too high on germanium. Barriers for holes were 0.7 eV too high on average, and Al₂O₃'s and HfO₂'s on silicon 0.9 to 2.3 eV too high. Nine of the alloy channels weren't compared, SiGe among them. The channel's gap, which the barrier for electrons subtracts, is unchecked, as are the density, the permittivity and the bonds.", "properties": {}}, "caveats": ["By our own rule, a cell is partly crystallised if its cations' strongest Bragg peak is over half a perfect crystal's. Glassy ones have 0.15 to 0.4 of it, and some lie between.", "The hybrid's gaps of these glasses can miss those of real films by about 2 eV either way. Silica's is 9.9 eV against a measured 8.9 (Afanas'ev and Stesmans, 2000)."], "quench_ps": 13.8, "partly_crystallised": false, "density_g_cm3": 4.094, "optical_permittivity_zz": 3.223, "gap_ev": {"r2scan": 4.662, "hse06": 5.749, "dielectric_dependent_pbe0": 7.065, "dielectric_dependent_pbe0_with_vibrations": 6.724}, "cations": {"B": {"anions_around": 3.111, "median_bond_angstrom": 1.373}, "Y": {"anions_around": 6.692, "median_bond_angstrom": 2.318}}, "largest_force_left_ev_angstrom": 0.06, "structure_from_learned_potential": {"lattice_angstrom": [[11.361, 0.0, 0.0], [0.0, 11.361, 0.0], [0.0, 0.0, 11.361]], "sites_fractional": [["B", 0.4109, 0.6971, 0.3567], ["O", 0.9189, 0.7712, 0.4635], ["O", 0.2444, 0.6508, 0.061], ["B", 0.1506, 0.0766, 0.1744], ["O", 0.4269, 0.4876, 0.9386], ["O", 0.6636, 0.1545, 0.9334], ["O", 0.9234, 0.22, 0.6303], ["Y", 0.6884, 0.7598, 0.2223], ["O", 0.0395, 0.4285, 0.2972], ["O", 0.73, 0.4067, 0.8942], ["O", 0.4514, 0.2339, 0.7971], ["O", 0.9125, 0.0136, 0.6105], ["O", 0.7194, 0.7021, 0.6593], ["O", 0.6175, 0.1638, 0.636], ["Y", 0.5491, 0.3309, 0.9464], ["B", 0.7526, 0.5387, 0.3379], ["Y", 0.5136, 0.9337, 0.3789], ["O", 0.19, 0.9292, 0.6459], ["B", 0.9369, 0.3709, 0.2926], ["Y", 0.0713, 0.9539, 0.8031], ["O", 0.1216, 0.1544, 0.4544], ["B", 0.1501, 0.193, 0.3442], ["Y", 0.2989, 0.1704, 0.9205], ["O", 0.4419, 0.1988, 0.042], ["Y", 0.8222, 0.3909, 0.5709], ["O", 0.1707, 0.6385, 0.2531], ["O", 0.3761, 0.7983, 0.4213], ["O", 0.0712, 0.1448, 0.255], ["O", 0.3704, 0.9928, 0.8479], ["Y", 0.0434, 0.5896, 0.6846], ["Y", 0.3465, 0.4255, 0.3202], ["O", 0.4497, 0.7131, 0.2447], ["O", 0.2275, 0.4631, 0.1447], ["O", 0.7729, 0.5472, 0.453], ["B", 0.3198, 0.9093, 0.9187], ["B", 0.9325, 0.8438, 0.3669], ["O", 0.8719, 0.9486, 0.3695], ["Y", 0.0948, 0.3134, 0.118], ["O", 0.8822, 0.3582, 0.1851], ["O", 0.4406, 0.6645, 0.653], ["O", 0.7085, 0.9263, 0.7452], ["Y", 0.798, 0.4934, 0.0691], ["B", 0.2098, 0.5811, 0.1565], ["O", 0.5849, 0.9126, 0.2084], ["O", 0.5766, 0.9374, 0.9581], ["B", 0.9114, 0.1106, 0.6821], ["Y", 0.4496, 0.6294, 0.0653], ["Y", 0.2407, 0.1097, 0.5968], ["Y", 0.5727, 0.073, 0.1059], ["O", 0.9837, 0.7631, 0.807], ["B", 0.0101, 0.6947, 0.905], ["O", 0.7484, 0.1315, 0.1638], ["O", 0.1946, 0.9752, 0.2108], ["Y", 0.8425, 0.1252, 0.9943], ["Y", 0.2737, 0.7707, 0.5838], ["B", 0.9045, 0.8395, 0.0274], ["O", 0.2604, 0.6426, 0.7517], ["Y", 0.4917, 0.313, 0.6221], ["O", 0.2021, 0.9, 0.9398], ["O", 0.3613, 0.4709, 0.685], ["O", 0.061, 0.5881, 0.8954], ["O", 0.6308, 0.4358, 0.6116], ["O", 0.6337, 0.5868, 0.1263], ["O", 0.6461, 0.3758, 0.1224], ["O", 0.1821, 0.3299, 0.9387], ["O", 0.2325, 0.2658, 0.3052], ["O", 0.9556, 0.2757, 0.9826], ["O", 0.8817, 0.3109, 0.3832], ["O", 0.1576, 0.4259, 0.7217], ["O", 0.9953, 0.8019, 0.2726], ["O", 0.3942, 0.8318, 0.9811], ["O", 0.7325, 0.1826, 0.4647], ["Y", 0.6009, 0.6139, 0.5399], ["O", 0.5661, 0.7306, 0.9389], ["Y", 0.1402, 0.8099, 0.1422], ["Y", 0.7035, 0.2659, 0.2831], ["Y", 0.0302, 0.2862, 0.8087], ["O", 0.823, 0.5938, 0.2563], ["O", 0.4662, 0.2981, 0.4174], ["Y", 0.0124, 0.6109, 0.3895], ["Y", 0.5751, 0.0554, 0.7981], ["O", 0.1361, 0.6655, 0.532], ["O", 0.1577, 0.1367, 0.7725], ["O", 0.9751, 0.4963, 0.5421], ["O", 0.9221, 0.1014, 0.8026], ["O", 0.4706, 0.4682, 0.1904], ["O", 0.4015, 0.1014, 0.4707], ["O", 0.6391, 0.0005, 0.5091], ["B", 0.3593, 0.5947, 0.7017], ["B", 0.6625, 0.115, 0.5363], ["O", 0.991, 0.7437, 0.0184], ["O", 0.8894, 0.4419, 0.7566], ["Y", 0.7319, 0.7635, 0.8394], ["O", 0.4105, 0.5893, 0.414], ["B", 0.2595, 0.3981, 0.6664], ["O", 0.6521, 0.4725, 0.3072], ["B", 0.4581, 0.1784, 0.3942], ["B", 0.5939, 0.4761, 0.187], ["Y", 0.2405, 0.5067, 0.9093], ["B", 0.5159, 0.8371, 0.9578], ["O", 0.8201, 0.5889, 0.8929], ["O", 0.9457, 0.948, 0.0001], ["O", 0.6416, 0.7763, 0.4163], ["O", 0.1692, 0.1343, 0.0727], ["B", 0.8094, 0.479, 0.8402], ["O", 0.7939, 0.8055, 0.0512], ["O", 0.5241, 0.133, 0.3023], ["Y", 0.7694, 0.8615, 0.5599], ["Y", 0.9253, 0.1169, 0.4372], ["O", 0.2837, 0.3035, 0.601]]}, "structure_after_r2scan": {"lattice_angstrom": [[11.291, 0.416, 0.335], [0.416, 11.419, 0.011], [0.335, 0.011, 11.231]], "sites_fractional": [["B", 0.3303, 0.7134, 0.347], ["O", 0.8618, 0.7754, 0.3308], ["O", 0.2377, 0.6314, 0.0513], ["B", 0.1593, 0.0831, 0.1759], ["O", 0.4295, 0.4863, 0.9408], ["O", 0.6745, 0.1482, 0.9417], ["O", 0.9333, 0.2269, 0.6305], ["Y", 0.7055, 0.7429, 0.2154], ["O", 0.0066, 0.4163, 0.2777], ["O", 0.7232, 0.4052, 0.8963], ["O", 0.4661, 0.2371, 0.8024], ["O", 0.9344, 0.0218, 0.6386], ["O", 0.7874, 0.6894, 0.6623], ["O", 0.6133, 0.1341, 0.6217], ["Y", 0.5495, 0.3221, 0.9585], ["B", 0.7502, 0.5214, 0.3348], ["Y", 0.5122, 0.9051, 0.3918], ["O", 0.1835, 0.9347, 0.6533], ["B", 0.9189, 0.3422, 0.2914], ["Y", 0.0627, 0.9707, 0.8212], ["O", 0.1448, 0.155, 0.4652], ["B", 0.1672, 0.1933, 0.3523], ["Y", 0.3081, 0.1731, 0.9203], ["O", 0.4427, 0.1849, 0.047], ["Y", 0.8377, 0.3936, 0.5725], ["O", 0.1108, 0.6561, 0.2285], ["O", 0.3389, 0.815, 0.4151], ["O", 0.086, 0.1522, 0.2687], ["O", 0.3883, 0.9956, 0.8357], ["Y", 0.9885, 0.605, 0.6917], ["Y", 0.3337, 0.4262, 0.3421], ["O", 0.3451, 0.7209, 0.2261], ["O", 0.2222, 0.4717, 0.185], ["O", 0.7867, 0.5432, 0.4447], ["B", 0.3338, 0.9152, 0.9062], ["B", 0.9269, 0.8695, 0.3032], ["O", 0.9481, 0.9394, 0.3965], ["Y", 0.113, 0.3266, 0.1236], ["O", 0.8609, 0.3042, 0.1969], ["O", 0.4485, 0.6588, 0.631], ["O", 0.7349, 0.9185, 0.7451], ["Y", 0.803, 0.457, 0.0721], ["B", 0.1884, 0.5856, 0.1583], ["O", 0.5682, 0.8832, 0.2088], ["O", 0.5879, 0.9233, 0.9535], ["B", 0.9222, 0.1278, 0.6975], ["Y", 0.4467, 0.6183, 0.0742], ["Y", 0.2556, 0.1019, 0.6119], ["Y", 0.576, 0.0523, 0.1134], ["O", 0.9705, 0.7843, 0.8149], ["B", 0.0223, 0.7194, 0.9072], ["O", 0.741, 0.1073, 0.1733], ["O", 0.2153, 0.983, 0.2046], ["Y", 0.8482, 0.1508, 0.018], ["Y", 0.2053, 0.7753, 0.5586], ["B", 0.9286, 0.8688, 0.0651], ["O", 0.2468, 0.6526, 0.707], ["Y", 0.5072, 0.3099, 0.624], ["O", 0.2153, 0.913, 0.9324], ["O", 0.36, 0.475, 0.6622], ["O", 0.0648, 0.6079, 0.8837], ["O", 0.6423, 0.433, 0.6093], ["O", 0.6286, 0.5723, 0.1391], ["O", 0.6389, 0.3606, 0.1344], ["O", 0.1972, 0.3468, 0.9398], ["O", 0.2443, 0.2662, 0.3071], ["O", 0.957, 0.3268, 0.9927], ["O", 0.8784, 0.2989, 0.399], ["O", 0.1567, 0.4352, 0.7166], ["O", 0.9744, 0.8896, 0.1882], ["O", 0.4018, 0.83, 0.9711], ["O", 0.7505, 0.1339, 0.4579], ["Y", 0.634, 0.6275, 0.5644], ["O", 0.5847, 0.7198, 0.9634], ["Y", 0.1794, 0.8189, 0.1258], ["Y", 0.6899, 0.2413, 0.3011], ["Y", 0.0409, 0.305, 0.8161], ["O", 0.82, 0.5627, 0.2422], ["O", 0.4822, 0.2811, 0.4219], ["Y", 0.9771, 0.6025, 0.3781], ["Y", 0.5942, 0.0531, 0.8027], ["O", 0.0215, 0.7328, 0.541], ["O", 0.1638, 0.1451, 0.7866], ["O", 0.9914, 0.4949, 0.5363], ["O", 0.9254, 0.1361, 0.8186], ["O", 0.4668, 0.4742, 0.2189], ["O", 0.4123, 0.0887, 0.483], ["O", 0.6638, 0.9558, 0.5085], ["B", 0.355, 0.6014, 0.6644], ["B", 0.6744, 0.0727, 0.5295], ["O", 0.0267, 0.7746, 0.0151], ["O", 0.8854, 0.4439, 0.7562], ["Y", 0.7601, 0.7796, 0.8727], ["O", 0.2942, 0.6149, 0.4092], ["B", 0.2606, 0.4009, 0.6575], ["O", 0.6534, 0.4569, 0.3211], ["B", 0.4675, 0.1618, 0.4036], ["B", 0.5923, 0.4672, 0.2024], ["Y", 0.2484, 0.5195, 0.883], ["B", 0.5264, 0.8266, 0.9635], ["O", 0.8156, 0.5825, 0.9052], ["O", 0.941, 0.9745, 0.9955], ["O", 0.6143, 0.7346, 0.4045], ["O", 0.1648, 0.1414, 0.0702], ["B", 0.8014, 0.4795, 0.8465], ["O", 0.8167, 0.8184, 0.0628], ["O", 0.5315, 0.1109, 0.3076], ["Y", 0.837, 0.8586, 0.5755], ["Y", 0.9522, 0.1167, 0.4511], ["O", 0.2953, 0.2989, 0.6033]]}, "run_times": ["r²SCAN and HSE06 on the channel's crystal in our DFT code (8 atoms): 26 s on 16 vCPUs (Intel Xeon).", "melt, quench and vibrations of the glass with PET-MAD, 6 runs (110 atoms): 1,364 to 1,529 s each on 4 vCPUs (Intel Xeon).", "r²SCAN relaxation of the glass in our DFT code, 6 runs (110 atoms): 277 to 984 s each on 16 vCPUs (AMD EPYC, Intel Xeon).", "levels of the glass in our DFT code, once with HSE06 and twice with dielectric-dependent PBE0, 6 runs (110 atoms): 266 to 336 s each on 16 vCPUs (AMD EPYC).", "melt and quench of the insulator on the channel with PET-MAD, 10 runs (224 atoms): 528 to 1,653 s each on 16 vCPUs (AMD EPYC, Intel Xeon).", "r²SCAN relaxation of the stack in our DFT code, 10 runs (224 atoms): 111 to 186 s each on 16 vCPUs (AMD EPYC, Intel Xeon)."]}